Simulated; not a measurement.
{"title": "Si(SiH₃)₄(g) → Si(SiH₃)₃* + SiH₃*, at whichever two nearby dimer atoms give the lowest path (bare Si and bare Si) on Si(001)-2×1", "sort": "dissociative adsorption", "process": "epitaxy on Si from the vapour, or its doping, pretreatment or contamination", "equation": "Si(SiH₃)₄(g) → Si(SiH₃)₃* + SiH₃*", "surface": "Si(001)-2×1: rows of dimers, eight to a cell. It is clean. The site is whichever two nearby dimer atoms give the lowest path (Si and Si), which are bare. In the equation, * marks a group on the surface.", "molecules": ["neopentasilane"], "series": [{"series": "dissociative adsorption, as the reaction changes (crystal: Si; face: (001)-2×1; cover of the other sites: none; at whichever two nearby dimer atoms give the lowest path (bare Si and bare Si))", "what_changes": "the reaction", "here": "Si(SiH₃)₄(g) → Si(SiH₃)₃* + SiH₃*"}, {"series": "dissociative adsorption, as the crystal changes (reaction: Si(SiH₃)₄(g) → Si(SiH₃)₃* + SiH₃*; face: (001)-2×1; cover of the other sites: none; site: whichever two nearby dimer atoms give the lowest path)", "what_changes": "the crystal", "here": "Si, at whichever two nearby dimer atoms give the lowest path (bare Si and bare Si)"}], "method": {"slab": "The slab has 7 atomic layers, and was built at the bulk's r²SCAN+rVV10 lattice constants. Its lowest two layers are held, as is the underside's ending of H. The top's reconstruction and cover were chosen, and weren't tested against others. For this record DFT relaxed all but the 64 held atoms of the slab's 144 (Si₁₁₂H₃₂), in a periodic cell of 15.37 by 15.37 Å at 90° (2.36 nm²) that is 27.5 Å high.", "dft": "Plane-wave PAW DFT in our DFT code, with a cutoff of 510 eV (around which the plane waves fade out), the single k-point (0.25, 0.25), Gaussian smearing of 0.02 eV and a dipole correction. Each gas is one molecule in a box, at the same cutoff. Structures were converged on r²SCAN+rVV10's own forces, to 0.03 eV/Å unless a doubt says otherwise, by our optimiser, in which a learned potential only chooses the next point. Each energy is then a single point with a search for lower electronic states, magnetic ones included. The values in HSE06-D3(BJ), rev-vdW-DF2 and RPBE are such single points on r²SCAN+rVV10's structures, and not those methods' own minima or saddles. RPBE has no dispersion term, so can put a state that dispersion binds, as it does a large adsorbed molecule, far too high.", "search": "Paths were searched with the potential PET-MAD (PET-MAD-S 1.6, learned from r²SCAN without spin), with D3(BJ) added. From 10 choices of reacting atoms it relaxed 432 poses with the bonds half made, tried to climb from 57 of them to saddles, and drove the bonds from 30 other starts, and found 7 paths, repeats included. The choices were of these sorts: the two halves go to the two atoms of one dimer; the two halves go to neighbouring atoms of two dimers in one row; the two halves go to facing atoms of two dimer rows; the two halves go to opposite ends of two neighbouring dimers. 5 of the lowest paths were then tried in DFT. The record gives one that runs downhill from the gas if there is one, and otherwise the lowest, preferring those without side reactions. Each saddle has a negative curvature in DFT, and was followed down on both sides. A lower path, or another reaction altogether, may exist. Any barrier between the gas and the path's start wasn't searched for in DFT.", "warnings": "The optimiser's points go through the program's interface for dynamics, which can warn of a trajectory's energy whenever the search jumps to an unrelated structure. A real change of electronic state at a given structure shows against its single point, and is then listed as a doubt."}, "known_errors": ["This sort of step missed our check against measurements. Against 3 measured activation energies of hydrides' and HCl's sticking on Si(001) and Ge(001), with zero-point terms added and the lowest of our mechanisms for each, r²SCAN+rVV10 was off by 0.33 eV on average (98% of their mean size), and too low in each. On the same structures the error was 0.26 eV (77%) in HSE06-D3(BJ), 0.21 eV (62%) in rev-vdW-DF2, 0.19 eV (57%) in RPBE. An apparent activation energy of sticking is only a rough measure of the saddle's energy from the gas.", "In 94 random steps of this kind, a second search with two to four times the tries found a path more than 0.1 eV lower, or one with no barrier, in 6, where barriers averaged 1.0 eV. Six slower ones hadn't ended, and neither search can find a mechanism that wasn't among its routes.", "On our structures, mostly of non-metals, VASP's single points repeated 133 of r²SCAN+rVV10's barriers to 0.008 eV on average (1% of their mean size), and 159 reaction energies to 0.012 eV (1%). A finer k-mesh moved such values by under 0.01 eV on average (under 1%), and by 0.17 eV at most.", "Energies are electronic ones, extrapolated to no smearing, with no zero-point, thermal or entropy terms and no spin–orbit coupling. They hold for this slab and coverage, and the slab's size wasn't varied for this case."], "doubts": ["Some of these results are doubtful; see the notes after them."], "reacting_bonds": {"site_and_mechanism": "the two halves go to facing atoms of two dimer rows", "bonds_to_form": ["Si145–Si10", "Si146–Si11"], "bonds_to_break": ["Si145–Si146"]}, "outcome": "One saddle was found on the path.", "values": [{"quantity": "barrier, for a part of the step", "definition": "The energy of the saddle less that of the adsorbed complex. The path itself starts 0.04 eV above the latter, and no barrier between those two was calculated.", "eV": null}, {"quantity": "saddle's energy from the gas, for a part of the step", "definition": "The energy of the saddle less that of the reactants apart. It's negative where the saddle lies below the gas's level.", "eV": null}, {"quantity": "reverse barrier, for a part of the step, with further reactions", "definition": "The energy of the saddle less that of the path's end. It isn't that of the equation as written, since other bonds have changed too (in the path's end, Si5–H152 and Si6–Si150 formed, and Si150–H152 parted).", "eV": null}, {"quantity": "largest rise", "definition": "Each method's own largest rise from one state to a later one, between the reactants and the products, among the states that it calculated. In r²SCAN+rVV10 it's from the adsorbed complex to the saddle.", "eV": null}, {"quantity": "adsorption energy", "definition": "The energy of the adsorbed complex less that of the reactants apart. It's negative where the gas binds, before it reacts. Only places near the reacting sites were searched.", "eV": {"r²SCAN+rVV10": -0.95, "HSE06-D3(BJ)": -1.29, "rev-vdW-DF2": -0.92, "RPBE": 0.21}, "agreement": "The slab's 3 methods with dispersion agree on the sign, and span 0.37 eV, or 39% of r²SCAN+rVV10's value. RPBE, without dispersion, has the opposite sign to r²SCAN+rVV10."}, {"quantity": "reaction energy, with further reactions", "definition": "The energy of the path's end less that of the reactants apart. It's negative where the step releases energy. The product is the minimum in which this path ends, and may not be the lowest. It isn't that of the equation as written, since other bonds have changed too (in the path's end, Si5–H152 and Si6–Si150 formed, and Si150–H152 parted).", "eV": {"r²SCAN+rVV10": -4.44, "HSE06-D3(BJ)": -4.69, "rev-vdW-DF2": -3.82, "RPBE": -2.63}, "agreement": "The slab's 3 methods with dispersion agree on the sign, and span 0.87 eV, or 20% of r²SCAN+rVV10's value. RPBE, without dispersion, has the same sign as r²SCAN+rVV10."}, {"quantity": "reaction energy to the lowest product found", "definition": "The same equation's energy, to the lowest product of a separate search over sites and conformers, which a learned potential proposed and DFT relaxed. No path to that product was calculated. This case's series take this value. Its route or site, before it relaxed: the two halves go to the two atoms of one dimer. In it Si11 is bonded to Si145, Si23, Si27 and Si12; Si12 is bonded to Si146, Si24, Si28 and Si11; Si145 is bonded to Si150, Si158, Si11 and Si154; Si146 is bonded to H149, H147, H148 and Si12. Its total moment in r²SCAN+rVV10 is 0.0 μB, unlike that of the path's end.", "eV": {"r²SCAN+rVV10": -3.07, "HSE06-D3(BJ)": -3.43, "rev-vdW-DF2": -2.87, "RPBE": -1.52}, "agreement": "The slab's 3 methods with dispersion agree on the sign, and span 0.56 eV, or 18% of r²SCAN+rVV10's value. RPBE, without dispersion, has the same sign as r²SCAN+rVV10."}], "notes": ["Where two minima follow each other on the path, the saddle between them wasn't located. They can differ in conformation or in bonding.", "In the potential, 2 of the 7 paths that were found reached the product with no saddle.", "No rate is given, since the barrier or the vibrations that were calculated don't support one.", "HSE06-D3(BJ)'s values are less sure, since the program warned of the surface before the step, the saddle, intermediate 1, the path's end and the adsorbed complex (dispersion reference change)."], "states": {"about": "All of these are r²SCAN+rVV10's, unless a key names another method. An atom's number is its place in the cell, and a bonded neighbour is any atom within about 1.3 times the sum of the covalent radii, which at a saddle can be a mere contact. Energies count from the surface before the step, with any arriving gas far away. An imaginary wavenumber is from DFT's curvature along a direction that the optimiser's model gave, so its size is a lower limit. Stiff vibrations are the harmonic ones above 1300 cm⁻¹, of the atoms around the reacting bonds alone. Bader's charges are left out where their basins were doubtful, and on a slab with covalent bonds between like atoms, where their signs can mislead. Löwdin's are on another scale, and are too positive by the electrons that their orbitals miss, as their mean shows. Atoms' moments are Hirshfeld's. A slab's gap and edges are those of the whole thin slab at its k-points, surface states and underside included, so they aren't the material's own. Those points omit Γ, so they can overstate even the slab's gap, and serve only to compare states. Where a molecule has no bound empty level, its LUMO is a state of its box. The dipole is the whole cell's, and is positive where its positive end is on top.", "in_order": [{"state": "the surface before the step", "is": "a minimum", "bonded_neighbours_Å": {"Si10": "Si22 2.33, Si26 2.33, Si9 2.34", "Si11": "Si12 2.34, Si23 2.39, Si27 2.39"}, "loewdin_charges_e": {"Si10": 0.24, "Si11": -0.12, "mean of all atoms": 0.04}, "gap_eV": {"r²SCAN+rVV10": 0.58, "HSE06-D3(BJ)": 0.96}, "band_edges_from_the_vacuum_eV": {"r²SCAN+rVV10": {"highest_filled": -5.34, "lowest_empty": -4.76}, "HSE06-D3(BJ)": {"highest_filled": -5.51, "lowest_empty": -4.55}}, "dipole_e_Å": -0.33}, {"state": "the arriving gas", "is": "a molecule of Si₅H₁₂", "lengths_Å": {"Si145–Si146": 2.34}, "stiff_vibrations_per_cm": [2206, 2210, 2214, 2215, 2216], "bonded_neighbours_Å": {"Si145": "Si154 2.34, Si158 2.34, Si150 2.34, Si146 2.34", "Si146": "H148 1.49, H149 1.49, H147 1.49, Si145 2.34"}, "loewdin_charges_e": {"Si145": -0.07, "Si146": 0.41, "mean of all atoms": 0.05}, "homo_lumo_gap_eV": {"r²SCAN+rVV10": 6.25, "HSE06-D3(BJ)": 6.84}}, {"state": "the adsorbed complex", "is": "a minimum off the path, the lowest that was found with the gas whole, which may lie at another site", "energy_eV": -0.95, "lengths_Å": {"Si145–Si146": 2.33, "H147–Si10": 1.73, "Si146–Si10": 3.05}, "stiff_vibrations_per_cm": [1827, 2211, 2222, 2232, 2253], "bonded_neighbours_Å": {"Si10": "H147 1.73, Si22 2.35, Si26 2.35, Si9 2.40", "Si145": "Si146 2.33, Si150 2.34, Si154 2.34, Si158 2.34", "Si146": "H149 1.48, H148 1.48, H147 1.57, Si145 2.33", "H147": "Si146 1.57, Si10 1.73"}, "loewdin_charges_e": {"Si10": 0.24, "Si145": -0.05, "Si146": 0.51, "H147": -0.08, "mean of all atoms": 0.04}, "gap_eV": {"r²SCAN+rVV10": 0.6, "HSE06-D3(BJ)": 0.98}, "dipole_e_Å": 0.22, "other_bonds_since_the_reactants": "Si10–H147 formed"}, {"state": "the path's start", "is": "a minimum", "energy_eV": -0.91, "lengths_Å": {"Si145–Si10": 4.25, "Si146–Si11": 5.24, "Si145–Si146": 2.32}, "other_bonds_since_the_reactants": "Si5–H152 and Si10–H149 formed"}, {"state": "the saddle", "is": "a saddle", "energy_eV": -0.81, "lengths_Å": {"Si145–Si10": 4.08, "Si146–Si11": 4.53, "Si145–Si146": 2.32}, "angles_deg": {"Si146–Si145–Si10": 47, "Si145–Si146–Si11": 162}, "imaginary_wavenumber_per_cm": 84, "stiff_vibrations_per_cm": [1676, 1786, 2061, 2201, 2240], "bonded_neighbours_Å": {"Si10": "H149 1.76, Si22 2.35, Si26 2.35, Si9 2.39", "Si11": "Si12 2.34, Si27 2.39, Si23 2.39", "Si145": "Si146 2.32, Si150 2.33, Si158 2.35, Si154 2.35", "Si146": "H148 1.48, H147 1.49, H149 1.56, Si145 2.32"}, "loewdin_charges_e": {"Si10": 0.24, "Si11": -0.16, "Si145": -0.05, "Si146": 0.51, "mean of all atoms": 0.04}, "gap_eV": {"r²SCAN+rVV10": 0.63, "HSE06-D3(BJ)": 1.02}, "dipole_e_Å": 0.19, "other_bonds_since_the_reactants": "Si5–Si150, Si5–H152, Si6–Si150 and Si10–H149 formed"}, {"state": "intermediate 1", "is": "a minimum", "energy_eV": -2.85, "lengths_Å": {"Si145–Si10": 4.46, "Si146–Si11": 4.06, "Si145–Si146": 2.33}, "stiff_vibrations_per_cm": [1815, 2156, 2181, 2211, 2231], "bonded_neighbours_Å": {"Si10": "H149 1.75, Si26 2.35, Si22 2.36, Si9 2.39", "Si11": "Si12 2.34, Si27 2.39, Si23 2.39", "Si145": "Si146 2.33, Si154 2.34, Si158 2.34, Si150 2.34", "Si146": "H148 1.48, H147 1.48, H149 1.56, Si145 2.33"}, "loewdin_charges_e": {"Si10": 0.25, "Si11": -0.17, "Si145": -0.06, "Si146": 0.51, "mean of all atoms": 0.04}, "gap_eV": {"r²SCAN+rVV10": 0.63, "HSE06-D3(BJ)": 1.02}, "dipole_e_Å": 0.22, "other_bonds_since_the_reactants": "Si5–H152, Si6–Si150 and Si10–H149 formed, and Si150–H152 parted"}, {"state": "the path's end", "is": "a minimum", "energy_eV": -4.44, "lengths_Å": {"Si145–Si10": 2.38, "Si146–Si11": 2.32, "Si145–Si146": 4.33}, "stiff_vibrations_per_cm": [2169, 2176, 2188, 2208, 2221], "bonded_neighbours_Å": {"Si10": "Si22 2.37, Si145 2.38, Si9 2.39, Si26 2.39", "Si11": "Si146 2.32, Si27 2.36, Si23 2.36, Si12 2.38", "Si145": "Si158 2.35, Si154 2.35, Si150 2.37, Si10 2.38", "Si146": "H147 1.48, H148 1.49, H149 1.49, Si11 2.32"}, "loewdin_charges_e": {"Si10": 0.03, "Si11": 0.04, "Si145": -0.04, "Si146": 0.42, "mean of all atoms": 0.04}, "moments_muB": {"cell": 2.0, "Si12": 0.57, "Si9": 0.52}, "gap_eV": {"r²SCAN+rVV10": 0.64, "HSE06-D3(BJ)": 0.98}, "dipole_e_Å": -0.11, "other_bonds_since_the_reactants": "Si5–H152 and Si6–Si150 formed, and Si150–H152 parted"}]}, "structures": {"about": "Positions in Å of the reacting groups and the atoms that hold them, with the vacuum along +z. The slab is periodic in its plane, so two bonded atoms may be printed a cell apart. The minima and saddles are r²SCAN+rVV10's.", "the path's start": "Si5 0.93 3.87 14.66; Si6 3.24 3.90 15.26; Si9 0.61 7.63 15.24; Si10 2.92 7.66 14.65; Si11 8.31 7.69 15.26; Si12 10.54 7.69 14.54; Si22 3.71 5.66 13.73; Si23 7.79 5.87 13.80; Si26 3.73 9.71 13.81; Si27 7.79 9.50 13.80; Si145 1.66 6.17 18.43; Si146 3.73 6.92 17.67; H147 4.07 8.13 18.46; H148 4.85 5.96 17.67; H149 3.73 7.52 16.23; Si150 0.57 4.25 17.70; H151 -0.76 4.21 18.37; H152 0.11 4.22 16.21; H153 1.29 2.99 17.93; Si154 2.31 5.43 20.57; H155 1.11 4.97 21.32; H156 3.28 4.31 20.47; H157 2.94 6.55 21.33; Si158 0.20 7.98 18.75; H159 -1.14 7.67 18.21; H160 0.08 8.20 20.23; H161 0.75 9.22 18.15", "the saddle": "Si5 0.85 3.86 14.69; Si6 3.19 3.87 15.18; Si9 0.62 7.65 15.30; Si10 2.92 7.70 14.67; Si11 8.31 7.69 15.26; Si12 10.54 7.69 14.54; Si22 3.71 5.70 13.75; Si23 7.79 5.88 13.80; Si26 3.72 9.72 13.77; Si27 7.79 9.50 13.80; Si145 2.53 5.82 18.27; Si146 4.31 6.89 17.23; H147 4.94 7.85 18.19; H148 5.34 6.11 16.53; H149 3.76 7.93 16.20; Si150 1.44 3.95 17.40; H151 0.19 4.02 18.25; H152 0.26 3.91 16.20; H153 1.97 2.60 17.67; Si154 3.57 4.77 20.11; H155 2.52 4.11 20.93; H156 4.53 3.75 19.63; H157 4.28 5.77 20.94; Si158 1.07 7.47 19.10; H159 -0.33 7.11 18.79; H160 1.23 7.54 20.58; H161 1.42 8.78 18.52", "the path's end": "Si5 0.69 3.84 14.98; Si6 3.10 3.91 15.02; Si9 0.74 7.68 14.85; Si10 3.12 7.64 15.02; Si11 8.52 7.68 14.97; Si12 10.89 7.69 14.87; Si22 3.70 5.77 13.70; Si23 7.79 5.80 13.74; Si26 3.73 9.65 13.89; Si27 7.80 9.57 13.75; Si145 3.29 6.87 17.27; Si146 7.56 7.60 17.08; H147 7.84 8.82 17.87; H148 8.00 6.39 17.83; H149 6.09 7.50 16.84; Si150 4.02 4.63 17.07; H151 3.62 3.82 18.25; H152 0.16 3.84 16.37; H153 5.51 4.58 16.94; Si154 4.42 8.19 18.86; H155 3.45 8.51 19.94; H156 5.57 7.47 19.47; H157 4.90 9.46 18.27; Si158 1.15 6.85 18.23; H159 0.15 6.02 17.50; H160 1.29 6.31 19.61; H161 0.64 8.24 18.32"}, "notes_on_the_results": {"doubts": ["Si145–Si146 parted between intermediate 1 and the path's end, where no saddle was located, so the saddles given are those of other parts of the step.", "The program warned of the lowest product in HSE06-D3(BJ) (dispersion reference change).", "By intermediate 1, Si5–H152 and Si6–Si150 formed, and Si150–H152 parted too. The equation doesn't show that, and the energies include it.", "Another proposed path, which might be lower, came to nothing in DFT. It reacted in another way first.", "One of the potential's lowest adsorbed complexes reacted as DFT relaxed it, by this step or another, so there may be a way with no barrier, or a deeper well before the saddle.", "The total spin changes between intermediate 1 and the path's end. The crossing between the spin states wasn't calculated, and may lie higher or slow the step.", "At the saddle none of the step's own bonds is clearly forming or breaking: each is either well beyond a bond's length or little changed by the unstable mode, in which H151 moves most. So it's either a very loose saddle or that of another motion on the way, such as a group's turning. Values that rest on it are this path's, and a better path may lie lower."]}, "run_times": ["relaxations with the learned potential PET-MAD and D3(BJ) (144 atoms): 34 s on 8 vCPUs (AMD EPYC).", "r²SCAN+rVV10 relaxation in our DFT code, with the learned potential PET-MAD choosing the steps, 17 runs (144 to 161 atoms): 44 to 1,063 s each on 16 vCPUs (AMD EPYC, AMD EPYC 9R45, Intel Xeon).", "r²SCAN+rVV10 single point in our DFT code, with a search for lower electronic states, 24 runs (144 to 161 atoms): 110 to 1,977 s each on 16 vCPUs (AMD EPYC, AMD EPYC 9755, Intel Xeon, Intel Xeon 6975P-C).", "search for the step's paths with the learned potential PET-MAD and D3(BJ), 2 runs (161 atoms): 8,436 to 11,453 s each on 16 vCPUs (AMD EPYC).", "r²SCAN+rVV10 relaxation of a molecule in our DFT code, with the learned potential PET-MAD choosing the steps (17 atoms): 81 s on 8 vCPUs (Intel Xeon).", "r²SCAN+rVV10 single point of a molecule in our DFT code, with a search for lower electronic states (17 atoms): 62 s on 8 vCPUs (Intel Xeon).", "r²SCAN+rVV10 search for saddles and their ends in our DFT code, with the learned potential PET-MAD choosing the steps, 3 runs (161 atoms): 2,376 to 26,157 s each on 16 vCPUs (Intel Xeon).", "search for the lowest product with the learned potential PET-MAD and D3(BJ) (161 atoms): 577 s on 16 vCPUs (Intel Xeon).", "rev-vdW-DF2 single point of a molecule in our DFT code, with a search for lower electronic states (17 atoms): 40 s on 8 vCPUs (Intel Xeon).", "RPBE single point of a molecule in our DFT code, with a search for lower electronic states (17 atoms): 18 s on 8 vCPUs (Intel Xeon).", "HSE06-D3(BJ) single point of a molecule in our DFT code, with a search for lower electronic states (17 atoms): 49 s on 8 vCPUs (Intel Xeon).", "rev-vdW-DF2 single point in our DFT code, with a search for lower electronic states, 3 runs (144 to 161 atoms): 59 to 153 s each on 16 vCPUs (AMD EPYC, Intel Xeon).", "RPBE single point in our DFT code, with a search for lower electronic states, 3 runs (144 to 161 atoms): 51 to 125 s each on 16 vCPUs (AMD EPYC, Intel Xeon).", "HSE06-D3(BJ) single point in our DFT code, with a search for lower electronic states (144 atoms): 22 s on one H200.", "HSE06-D3(BJ) single point in our DFT code, with a search for lower electronic states, 2 runs (161 atoms): 550 to 657 s each on 16 vCPUs (AMD EPYC).", "r²SCAN+rVV10 force constants by finite differences in our DFT code, 8 runs (144 to 161 atoms): 531 to 6,716 s each on 16 vCPUs (AMD EPYC, AMD EPYC 9755, Intel Xeon).", "r²SCAN+rVV10 force constants by finite differences in our DFT code (17 atoms): 800 s on 8 vCPUs (Intel Xeon).", "rev-vdW-DF2 single points on 4 structures in our DFT code, with a search for lower electronic states (161 atoms): 480 s on 16 vCPUs (AMD EPYC).", "RPBE single points on 4 structures in our DFT code, with a search for lower electronic states (161 atoms): 287 s on 16 vCPUs (AMD EPYC).", "HSE06-D3(BJ) single points on 4 structures in our DFT code, with a search for lower electronic states (161 atoms): 85 s on one H100."]}